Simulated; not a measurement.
{"formula": "Y2W2C3", "space_group": "C2/m", "property": "relaxed structure and formation energy", "method": {"name": "r²SCAN", "program": "our DFT code", "known_error": "On alloys and other crystals with few anions or none in our tests, it missed measured formation enthalpies by 0.05 eV per atom and volumes by 1.5% on average. Its competing phases and elements may have used any of our builds. Put on one zero, their energies agreed within 0.13 meV per atom in nine of ten, but about one magnetic run in fifty ended in another state."}, "notes": ["A learned potential took the relaxation's first steps, and DFT finished it. No distortion of lower symmetry was looked for, except any that an order of spins or orbitals brings, so the crystal may be unstable against one.", "The values with spin–orbit coupling rest on a further run, with no atom moved. All the others leave it out. In our tests on six compounds, our DFT code and VASP differed by 0.01 eV per atom on average in the coupling's effect on the formation energy.", "The hull is built from a list of measured and predicted phases of these elements, in the same method. Most of those were relaxed by a learned potential and then loosely by DFT, which in a few left the potential's cell as it was.", "In our tests the cohesive energies of 22 transition metals missed by 0.4 eV per atom on average, and a compound carries its elements' errors in proportion.", "The states at the Fermi level are averaged over about 0.1 eV.", "A label such as C1 counts that element's sites, in the structure's order.", "The formation energy is relative to hcp Y (ferromagnetic in r²SCAN, unlike the real metal; the moments lower that metal by about 40 meV per Y atom), bcc W and graphite."], "values": {"formation_energy_eV_per_atom": -0.39, "energy_above_hull_meV_per_atom": 37, "cohesive_energy_eV_per_atom": 7.11, "band_gap_eV": 0.0, "states_at_fermi_level_per_eV_per_atom": 0.36, "unenhanced_sommerfeld_coefficient_mJ_per_K2_per_mol_of_atoms": 0.85, "density_g_per_cm3": 9.28, "volume_Å3_per_atom": 14.87, "magnetic_order": "none", "formation_energy_with_spin_orbit_eV_per_atom": -0.378, "band_gap_with_spin_orbit_eV": 0.0, "states_at_fermi_level_with_spin_orbit_per_eV_per_atom": 0.33, "dimensions_of_bonding": 3, "is_polar": false, "nearest_neighbours_Å": {"W–C": 2.03, "Y–C": 2.43}, "neighbours": {"Y": "5 C (1 at 2.43, 2 at 2.55 and 2 at 2.61 Å), 7 W at 3.19 to 3.48 Å and 5 Y (2 at 3.39, 2 at 3.57 and 1 at 3.69 Å)", "W": "4 C (1 at 2.03, 2 at 2.10 and 1 at 2.12 Å), 4 W (2 at 2.84 and 2 at 3.39 Å) and 7 Y at 3.19 to 3.48 Å", "C1": "2 W at 2.03 Å (180° apart) and 4 Y at 2.55 Å", "C2": "3 W (2 at 2.10 and 1 at 2.12 Å) and 3 Y (1 at 2.43 and 2 at 2.61 Å)"}, "lowest_mixture_of_other_formulas": [{"formula": "Y5W2C7", "space_group": "Cmmm", "share_of_atoms": 0.8, "formation_energy_eV_per_atom": -0.481, "structure_is_by_analogy": true}, {"formula": "W", "share_of_atoms": 0.143}, {"formula": "WC", "space_group": "P-6m2", "share_of_atoms": 0.057, "formation_energy_eV_per_atom": -0.177, "structure_is_from": "the Materials Project"}], "energy_above_that_mixture_meV_per_atom": 5}, "structure": {"cell": {"a": 11.317, "b": 3.385, "c": 5.688, "beta": 107.23}, "sites": [["Y", "4i", 0.3866, 0, 0.6754], ["W", "4i", 0.1505, 0, 0.876], ["C", "2a", 0, 0, 0], ["C", "4i", 0.2721, 0, 0.24]], "relaxed_in": "r²SCAN", "before_relaxation": {"source": "a guess, made by putting other elements into another crystal's structure, and relaxing or resizing it with learned potentials", "space_group": "C2/m", "cell": {"a": 11.367, "b": 3.338, "c": 5.729, "beta": 106}, "sites": [["Y", "4i", 0.387, 0, 0.6723], ["W", "4i", 0.1519, 0, 0.8812], ["C", "2a", 0, 0, 0], ["C", "4i", 0.2692, 0, 0.2368]]}}, "notes_on_the_results": {"notes": ["Through its 5 C, Y shares edges with 5 Y and 3 W, and corners with 2 Y (Y–C–Y 180°) and 7 W. Through its 4 C, W shares edges with 3 Y and 2 W, and corners with 7 Y and 3 W (W–C–W 107 to 180°).", "The crystal lies 37 meV per atom above another structure of this formula, one from OQMD in space group C2/m too but with its atoms arranged differently. That structure has a formation energy of −0.426 eV per atom and 14.8 Å³ per atom, and is listed with 7 atoms in its primitive cell. On its own mesh of k-points, that structure's gap is zero in r²SCAN.", "The relaxed crystal is itself among the listed phases, one built by analogy with a form of Y₂Cr₂C₃.", "No lower state came from starting with parallel or opposed spins."]}, "run_times": {"relaxation_and_ground_state": ["The learned potential PET-MAD, first guess at the structure, which DFT may not use (7 atoms): 13 s on 4 vCPUs (AMD EPYC).", "Our DFT code, r²SCAN single point, 9 runs (7 atoms): from 8 s (96 k-points, spin-polarised) to 25 s (384 k-points, spin-polarised, light settings) on 4 vCPUs (AMD EPYC), summing to 1.9 min.", "Our DFT code, r²SCAN single point, 5 runs: from 6 s (7 atoms, 972 k-points) to 25 s (14 atoms, 216 k-points, spin-polarised, light settings) on 16 vCPUs (AMD EPYC), summing to 70 s.", "Our DFT code, r²SCAN relaxation (7 atoms, 392 k-points, 7 steps): 6 s on 16 vCPUs (AMD EPYC).", "Our DFT code, r²SCAN single point with band energies (7 atoms, 432 k-points, bands at 551 k-points): 10 s on 16 vCPUs (AMD EPYC).", "Our DFT code, r²SCAN single point with density of states (7 atoms, 225 k-points, 1,800-point k-mesh for the density of states): 6 s on 16 vCPUs (AMD EPYC).", "Our DFT code, r²SCAN+SOC single point with density of states (7 atoms, 225 k-points, 1,800-point k-mesh for the density of states): 17 s on 16 vCPUs (AMD EPYC).", "Together these used 38 vCPU-minutes."]}}